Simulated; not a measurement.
{"formula": "Tl2WOCl5", "space_group": "I4mm", "property": "Bader charges", "method": {"name": "r²SCAN+U+rVV10 (U = 3 eV on W), with Bader's analysis of the density", "program": "our DFT code", "known_error": "In our tests on over 100 crystals, our DFT code's and VASP's mean charges of an element differed by 0.01 e in the median, and by about 0.3 e at most, in perchlorates, where our DFT code's match a calculation with all the electrons."}, "notes": ["Sites are numbered by element in the order of the structure's list, and are given only where an element's atoms differ by 0.05 e or more.", "A Bader charge is not an oxidation state: in a salt it's usually smaller, and in an alloy it also counts how the atoms share the space.", "Our own script averages the atoms' charges, and gives any maximum of the density on a bond between two like atoms of a non-metal or metalloid to those atoms.", "The values leave out spin–orbit coupling.", "The remaining notes are on the crystal's structure and ground state.", "The magnetic orders were compared without spin–orbit coupling, which is strong on W, and can change which is lowest.", "r²SCAN+U+rVV10 can choose the wrong magnetic order, or give one to a crystal that really has none.", "A U can give moments to a compound with one d electron that really has none, as it does the metal SrVO₃, and VO₂, whose ions really pair."], "caution": "The crystal's structure or ground state is in some doubt; see the notes after the results.", "values": {"mean_charges_e": {"Tl": 0.81, "W": 2.46, "O": -0.91, "Cl": -0.63}, "charges_of_unlike_sites_e": {"Cl1": -0.69, "Cl2": -0.62}, "mean_basin_volumes_Å3": {"Tl": 29.6, "W": 11.5, "O": 18.2, "Cl": 27.1}}, "structure": {"cell": {"a": 6.907, "c": 9.437}, "sites": [["Tl", "4b", 0, 0.5, 0], ["W", "2a", 0, 0, 0.2301], ["O", "2a", 0, 0, 0.0493], ["Cl", "2a", 0, 0, 0.4977], ["Cl", "8c", 0.2447, 0.2447, 0.2551]], "relaxed_in": "r²SCAN+U+rVV10 (U = 3 eV on W)", "starting_structure": "a calculated one from the Alexandria database"}, "ground_state": {"method": "r²SCAN+U+rVV10", "program": "our DFT code", "energy_above_hull_meV_per_atom": 14, "magnetic_order": "antiferromagnetic"}, "notes_on_the_results": {"notes": ["The remaining notes are on the crystal's structure and ground state.", "The gap in r²SCAN+U+rVV10 may be too narrow, but a U on Mo or W can also open a gap in a crystal that is really a metal."]}, "run_times": {"this_property": ["Our DFT code, r²SCAN+U+rVV10 single point with Bader charges (18 atoms, 96 k-points, spin-polarised): 85 s on 16 vCPUs (Intel Xeon)."]}}